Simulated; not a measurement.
{"formula": "BaYMnSe4", "space_group": "P-1", "property": "electric field gradients and quadrupole couplings", "method": {"name": "r²SCAN+rVV10", "program": "dft", "known_error": "In our tests on 74 crystals, none a known magnet or with a U, 83 quadrupole couplings lay typically 10% from the measured ones, but small ones can be far off, and in four salts with nearly degenerate d orbitals Fe's Mössbauer splittings were mostly 1.6 to 3 times too large."}, "notes": ["The gradients are for atoms at rest. Vzz is the tensor's principal value of largest size. A coupling is the size of eQVzz/h, for the isotope's tabulated quadrupole moment Q (Stone, IAEA, INDC(NDS)-0833, 2021). A site's number counts its element's sites in the structure's order.", "The gradients are those of the magnetic state, whose order, uneven filling of the orbitals or slight distortion can give a site a gradient or an asymmetry that the structure's symmetry forbids. Where it makes a site's atoms differ, the largest is given. An NQR line leaves out the hyperfine field of that order, which would split it.", "The remaining notes are on the crystal's structure and ground state.", "Without a U, the gap in r²SCAN+rVV10 of a compound with moments on an open d shell can be several times too narrow.", "r²SCAN+rVV10 can choose the wrong magnetic order, or give one to a crystal that really has none."], "caution": "Some of these results are doubtful; see the notes after them.", "values": {"sites": {"Ba": {"Vzz_1e21_V_per_m2": 5.52, "asymmetry": 0.22, "isotope": "137Ba", "quadrupole_coupling_size_MHz": 31.5, "highest_NQR_line_MHz": 15.9}, "Y": {"Vzz_1e21_V_per_m2": 5.25, "asymmetry": 0.55}, "Mn": {"Vzz_1e21_V_per_m2": 5.88, "asymmetry": 0.19, "Vzz_axis": "at 54° to its shortest bond (to Se)", "isotope": "55Mn", "quadrupole_coupling_size_MHz": 47.0, "highest_NQR_line_MHz": 14.0}, "Se1": {"Vzz_1e21_V_per_m2": 24.5, "asymmetry": 0.11}, "Se2": {"Vzz_1e21_V_per_m2": -3.12, "asymmetry": 0.93}, "Se3": {"Vzz_1e21_V_per_m2": -5.05, "asymmetry": 0.39}, "Se4": {"Vzz_1e21_V_per_m2": 23.8, "asymmetry": 0.16}}}, "structure": {"cell": {"a": 6.173, "b": 7.076, "c": 8.938, "alpha": 107.71, "beta": 90.03, "gamma": 91.77}, "sites": [["Ba", "2i", 0.2494, 0.2446, 0.4418], ["Y", "2i", 0.2299, 0.2415, 0.9378], ["Mn", "2i", 0.2611, 0.744, 0.8227], ["Se", "2i", 0.0126, 0.521, 0.2226], ["Se", "2i", 0.243, 0.9414, 0.0953], ["Se", "2i", 0.2523, 0.9326, 0.6363], ["Se", "2i", 0.4869, 0.5215, 0.2168]], "relaxed_in": "r²SCAN+rVV10", "starting_structure": "a calculated one from the Alexandria database"}, "ground_state": {"method": "r²SCAN+rVV10", "program": "dft", "energy_above_hull_meV_per_atom": 89, "magnetic_order": "antiferromagnetic"}, "notes_on_the_results": {"notes": ["By Löwdin's projections, Mn's d orbitals hold 5.45 electrons, and dxy + dx²−y² − (dxz + dyz)/2 − dz² is +0.07, with z along the axis of Vzz. These counts move charge from anions to cations, so they compare only between sites with like neighbours, and to about 0.03 electron. A positive imbalance makes Vzz more positive, but uneven p orbitals, which aren't counted, often outweigh it.", "Where the asymmetry is near 1, Vzz's sign and axis say little.", "The remaining notes are on the crystal's structure and ground state.", "The crystal's relaxation began in space group P2_1/m with 14 atoms in the primitive cell, and didn't keep that symmetry."]}, "run_times": {"this_property": ["r²SCAN+rVV10 single point with electric field gradients (28 atoms, 60 k-points, spin-polarised): 72 s on 16 vCPUs (AMD EPYC).", "r²SCAN+rVV10 single point (28 atoms, 60 k-points, spin-polarised): 1.9 min on 16 vCPUs (AMD EPYC).", "Together these used 49 vCPU-minutes."]}}